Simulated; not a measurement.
{"formula": "PrAu2Al2", "space_group": "P4/nmm", "property": "barrier to an atom's migration", "of": {"atom": "Al", "mechanism": "vacancy", "path": "the easiest"}, "method": {"name": "r²SCAN in a supercell, on paths from nudged elastic bands in the learned potential PET-OMat", "program": "Our DFT code, with UPET 0.3.1 and ASE 3.30 for the paths", "known_error": ""}, "notes": ["The barrier is the least energy, above the lowest form of one isolated vacancy, at which the hops that were found join into an endless path. The energy to make the vacancy, its binding to other defects, and zero-point motion are left out.", "The supercell has 80 atoms and repeats every 12.5 Å, with the crystal's lattice held. The vacancy is neutral, since the crystal is a metal.", "The potential's own figures and the size corrections come from structures that the learned potential PET-OMat relaxed and DFT didn't. The potential was trained on PBE.", "Each energy has its own size correction, for the strain between the defect and its periodic copies, which the potential finds in a cell of 320 atoms.", "An element's sites are numbered in the order in which the structure lists them.", "The search follows a limited number of forms and hops, and can miss a lower path.", "Fixed settings of the search for hops, unless a run says otherwise: BFGS relaxes the defect's forms to 0.015 eV/Å or for 150 steps, whichever comes first. Each hop is first relaxed halfway along, in up to 5 of the roomiest ways past the atoms in between. Only hops that may bear on a barrier, and a few more, get a band, by one of those ways. Another way gets one only if its middle lies below that band's top, so a lower way can be missed. A band starts with 5 to 9 images between its ends, and has springs of 1 eV/Å² and the improved tangent. FIRE moves it to 0.3 eV/Å or for 25 steps, and then, with its top image climbing and looser limits for the others, to 0.04 eV/Å or for 80 steps. A band that passes a resting place is split there. A top image that hasn't settled is then moved on its own, by BFGS. A hop is given up if its ends relax to other places, if over 0.12 eV/Å is left on its top image, or if an atom jumps over 2.2 Å between images. In a larger cell BFGS relaxes each form and saddle to 0.01 eV/Å or for 110 steps, with a saddle kept from moving along its unstable mode, or along its band if none is found. It counts as lost there if its fastest atom's distance to one of its 4 nearest neighbours changes by over 0.3 Å. Any band still running 120 minutes into the search is stopped, and so is any relaxation at 180 minutes.", "Fixed settings of the denser bands in PET-OMat: up to 12 hops that still have no saddle, and may decide the easiest path or the barrier that was asked for, get such bands from two starts, and keep the lower. Those have 7 to 35 images between their ends, whatever number the run has set, and springs of 5 eV/Å². FIRE moves them whole for up to 250 steps, and only then do their top images climb, by BFGS. They are given up 220 minutes into the search, and in this potential the search's other two limits on time are 180 minutes longer than usual.", "Fixed settings of DFT's correction of a hop: it takes up to 10 quasi-Newton steps, which start from the potential's force constants and move no atom over 0.2 Å. They end once the next is predicted to change the energy by under 0.02 eV, or 0.06 after the last that is allowed, and that change is added. A saddle whose first forces reach 0.15 eV/Å (rms) is also tested by a step off it, if any step is left.", "The values leave out spin–orbit coupling.", "The remaining notes are on the crystal's structure and ground state.", "Pr is calculated as trivalent, with its 4f electrons held in the core, so their moment and levels are left out. Its PAW file is pslibrary's, regenerated with an added f projector that was set by agreement with VASP.", "The ground state's values with spin–orbit coupling are our DFT code's without it, plus the changes that VASP finds in r²SCAN, since our DFT code can't add it with our PAW files that hold 4f electrons in the core."], "values": {"barrier_eV": 1.84, "path_crosses_the_crystal": "in the ab plane", "hops_calculated_in_DFT": [{"between": "Al1 and Al1", "length_Å": 3.12, "direction": "along ⟨110⟩", "saddle_above_the_lowest_form_eV": 1.84}], "neighbours_of_the_moving_atom": {"at_the_limiting_saddle": "2 Au at 2.40 Å and 2 Pr at 3.22 Å", "nearest_other_atom_there": "Al at 3.51 Å", "nearest_Au_there_had_they_not_moved": "2.07 Å", "nearest_Au_when_it_is_on_its_lattice_site": "4 at 2.59 Å"}, "size_correction_in_the_barrier_eV": 0.06, "by_the_learned_potential_alone": {"barrier_eV": 1.84, "energies_along_the_limiting_hop_without_size_correction_eV": [0.22, 0.51, 1.26, 1.77, 1.24, 0.5, 0.22], "limiting_hop_bows_by_Å": 0.0}}, "structure": {"origin_choice": 2, "cell": {"a": 4.416, "c": 10.448}, "sites": [["Pr", "2c", 0.25, 0.25, 0.2494], ["Au", "2a", 0.75, 0.25, 0], ["Au", "2c", 0.25, 0.25, 0.6296], ["Al", "2b", 0.75, 0.25, 0.5], ["Al", "2c", 0.25, 0.25, 0.87]], "relaxed_in": "r²SCAN", "starting_structure": "a calculated one from the Materials Project"}, "ground_state": {"method": "r²SCAN", "program": "our DFT code", "energy_above_hull_meV_per_atom": 0, "magnetic_order_without_4f_moments": "none"}, "notes_on_the_results": {"notes": ["As the potential relaxes it, without DFT, the vacancy is lowest at Al2. It is 0.24 eV higher at Al1.", "The search found no way from Al2 onto the endless path that is as low as the path itself, whose forms lie about 0.2 eV or more above that one. That difference is part of the barrier, which therefore suits vacancies that have had time to settle among their forms. One that is already on the path moves more easily. Only hops between Al's own sites were tried, though in an alloy a path through another element's may be lower.", "On the potential's vacancy and saddle, r²SCAN found forces of 0.05 eV/Å (rms). Relaxing them in r²SCAN moved atoms by up to 0.08 Å. That took 1 step for the vacancy and 1 step for the saddle.", "Of 7 candidate hops, the potential has a finished band for 6. With no correction for the cell's size, it has the limiting hop's top at 1.77 eV. The lowest hops that this calculation left to the potential are one from Al2 to Al2, of 4.42 Å along a, with its top at 2.85 eV; one from Al2 to Al2, of 4.14 Å along ⟨221⟩, at 3.09 eV; one from Al2 to Al1, of 4.45 Å in the ac plane, at 3.09 eV. Those with no finished band include one from Al2 to Al1, of 6.27 Å, whose roughly relaxed middle lies at 4.22 eV.", "No barrier is given for all three directions, since the lowest path that was found between Al's own sites needs a hop of 4.45 Å, while Pr's lie 3.36 Å from them, so that a cycle of jumps through those, which isn't tried, may be lower.", "In the supercell the potential has 1.77 eV for the saddle that limits its own easiest path, and on the same structures, with no atom moved, a second potential, MACE-MPA-0, has 1.53 eV."]}, "run_times": {"this_property": ["The learned potential PET-OMat, relaxations and nudged elastic bands for a vacancy's hops, then single points of the smaller cell in MACE-MPA-0 (79 atoms, at least 6 paths, minima and saddles relaxed again with 319 atoms): 16 min on 16 vCPUs (AMD EPYC).", "The learned potential PET-OMat, finite-difference Hessian to precondition DFT's steps, 2 runs (79 atoms): 39 s each on 4 vCPUs (Intel Xeon).", "Our DFT code, r²SCAN single point, 4 runs (79 atoms, 32 k-points): 31 s to 1.7 min each on 16 vCPUs, summing to 5.2 min.", "Together these used 5.6 vCPU-hours."]}}